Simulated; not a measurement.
{"material": "amorphous Si₀.₉Zr₀.₁O₁.₂₂N₀.₅₂ on 4H-SiC", "family": "amorphous insulators on GaN and silicon carbide", "design": {"channel": "4H-SiC", "host": "Si", "guest": "Zr", "share": 0.1, "nitrogen": 0.3}, "what": "one periodic stack of amorphous Si₀.₉Zr₀.₁O₁.₂₂N₀.₅₂ and 4H-SiC(0001), with two interfaces", "formula": "Zr4C120H24N24O56Si156", "method": "Quenched from the melt with the learned potential PET-MAD, and partly relaxed in r²SCAN with the channel's inner planes held. The barriers use this stack's line-up, HSE06 edges for the channel, and dielectric-dependent PBE0 edges for the vibrating glass. The channel is two mirrored halves, whose backs are capped with hydrogen and face each other across a gap.", "check_against_measurements": {"summary": "Barriers for holes were compared with 18 photoemission values from three groups, mostly of simple oxides on GaN. A change of insulator within one group's values was 0.63 eV off, against 1.03 eV for predicting no change, but among the metal oxides alone it was hardly better than predicting no change. Barriers for electrons failed the same check (1.6 eV off, no better than no change), and oxynitrides, the interface's own dipole and the other properties are unchecked.", "properties": {"barrier for holes": {"bar": "missed, with an error in a change of 0.63 eV, where 0.5 was allowed and predicting no change gives 1.03", "least_change_taken_as_resolved": "0.65 eV"}}, "failed": {"barrier for electrons": "an error in a change of 1.63 eV, against a bar of 0.50 and 1.60 for predicting no change"}}, "known_limit": "Against 12 measured cases on GaN and SiC, ten of this method's conduction edges were within about 0.8 eV, as often high as low. MgO's was about 3 eV too low, and that of an oxide of Al and Ti 1.5 eV too high. So a change in the barrier for electrons between insulators was no better than predicting none.", "caveats": ["By our own rule, a cell is partly crystallised if its cations' strongest Bragg peak is over half a perfect crystal's. Glassy ones have 0.15 to 0.4 of it, and some lie between.", "The hybrid's gaps of these glasses can miss those of real films by about 2 eV either way. Silica's is 9.9 eV against a measured 8.9 (Afanas'ev and Stesmans, 2000), and MgO's barriers on GaN are 2.3 eV for holes and 0.1 for electrons, against a measured 1.2 and 2.8 (Supardan and colleagues, 2019)."], "against_photoemission": "This very pair wasn't compared. In the check's SiO₂ on 4H-SiC, the insulator's conduction edge over the channel's valence edge is 0.13 eV above one group's measured value, and the barrier for holes is 0.88 eV above one group's measured value. Nitrogen moves the valence edge, and this design may miss by another amount.", "quench_ps": 13.8, "partly_crystallised": false, "strongest_bragg_peak_of_the_cations": 0.199, "barriers_ev": {"electrons": 1.892, "holes": 1.664}, "r2scan_gap_at_one_k_point_ev": 1.623, "largest_force_left_ev_angstrom": 0.076, "structure_from_learned_potential": {"lattice_angstrom": [[9.228, 5.328, 0.0], [-9.228, 5.328, 0.0], [0.0, 0.0, 45.628]], "sites_fractional": [["Si", 0.0038, 0.5001, 0.5997], ["Si", 0.1612, 0.8264, 0.5999], ["Si", 0.0009, 0.0057, 0.6017], ["Si", 0.1658, 0.3337, 0.599], ["Si", 0.3342, 0.6688, 0.6], ["Si", 0.3249, 0.1585, 0.6021], ["Si", 0.4969, 0.4979, 0.6005], ["Si", 0.6657, 0.8343, 0.6019], ["Si", 0.4979, 0.0018, 0.6027], ["Si", 0.6676, 0.3315, 0.6011], ["Si", 0.823, 0.6628, 0.6051], ["Si", 0.8342, 0.1704, 0.5991], ["C", 0.1674, 0.666, 0.5853], ["C", 0.3297, 0.996, 0.5876], ["C", 0.1666, 0.1674, 0.5863], ["C", 0.3331, 0.5011, 0.5869], ["C", 0.5007, 0.836, 0.5879], ["C", 0.4963, 0.3284, 0.5884], ["C", 0.664, 0.6663, 0.5877], ["C", 0.8325, 0.0005, 0.5877], ["C", 0.6644, 0.1646, 0.5869], ["C", 0.8339, 0.5021, 0.5884], ["C", 0.9942, 0.8317, 0.5894], ["C", 1.0, 0.3339, 0.5849], ["Si", 0.1668, 0.6665, 0.5448], ["Si", 0.3329, 0.9993, 0.5459], ["Si", 0.1668, 0.1666, 0.5453], ["Si", 0.3334, 0.5004, 0.5453], ["Si", 0.5003, 0.8342, 0.5459], ["Si", 0.499, 0.332, 0.5461], ["Si", 0.6668, 0.6668, 0.546], ["Si", 0.8332, 0.9998, 0.5458], ["Si", 0.6659, 0.1661, 0.5455], ["Si", 0.8334, 0.501, 0.5462], ["Si", 0.9981, 0.8325, 0.5465], ["Si", 0.9999, 0.3336, 0.5445], ["C", 0.1667, 0.5, 0.5317], ["C", 0.3333, 0.8333, 0.5317], ["C", 0.1667, 1.0, 0.5317], ["C", 0.3333, 0.3333, 0.5317], ["C", 0.5, 0.6667, 0.5317], ["C", 0.5, 0.1667, 0.5317], ["C", 0.6667, 0.5, 0.5317], ["C", 0.8333, 0.8333, 0.5317], ["C", 0.6667, 1.0, 0.5317], ["C", 0.8333, 0.3333, 0.5317], ["C", 0.0, 0.6667, 0.5317], ["C", 0.0, 0.1667, 0.5317], ["Si", 0.1667, 0.5, 0.4902], ["Si", 0.3333, 0.8333, 0.4902], ["Si", 0.1667, 1.0, 0.4902], ["Si", 0.3333, 0.3333, 0.4902], ["Si", 0.5, 0.6667, 0.4902], ["Si", 0.5, 0.1667, 0.4902], ["Si", 0.6667, 0.5, 0.4902], ["Si", 0.8333, 0.8333, 0.4902], ["Si", 0.6667, 1.0, 0.4902], ["Si", 0.8333, 0.3333, 0.4902], ["Si", 0.0, 0.6667, 0.4902], ["Si", 0.0, 0.1667, 0.4902], ["C", 0.1667, 0.6667, 0.4764], ["C", 0.3333, 0.0, 0.4764], ["C", 0.1667, 0.1667, 0.4764], ["C", 0.3333, 0.5, 0.4764], ["C", 0.5, 0.8333, 0.4764], ["C", 0.5, 0.3333, 0.4764], ["C", 0.6667, 0.6667, 0.4764], ["C", 0.8333, 0.0, 0.4764], ["C", 0.6667, 0.1667, 0.4764], ["C", 0.8333, 0.5, 0.4764], ["C", 0.0, 0.8333, 0.4764], ["C", 0.0, 0.3333, 0.4764], ["Si", 0.1667, 0.6667, 0.435], ["Si", 0.3333, 0.0, 0.435], ["Si", 0.1667, 0.1667, 0.435], ["Si", 0.3333, 0.5, 0.435], ["Si", 0.5, 0.8333, 0.435], ["Si", 0.5, 0.3333, 0.435], ["Si", 0.6667, 0.6667, 0.435], ["Si", 0.8333, 0.0, 0.435], ["Si", 0.6667, 0.1667, 0.435], ["Si", 0.8333, 0.5, 0.435], ["Si", 0.0, 0.8333, 0.435], ["Si", 0.0, 0.3333, 0.435], ["C", 1.0, 0.5, 0.4214], ["C", 0.1667, 0.8333, 0.4214], ["C", 0.0, 0.0, 0.4214], ["C", 0.1667, 0.3333, 0.4214], ["C", 0.3333, 0.6667, 0.4214], ["C", 0.3333, 0.1667, 0.4214], ["C", 0.5, 0.5, 0.4214], ["C", 0.6667, 0.8333, 0.4214], ["C", 0.5, 1.0, 0.4214], ["C", 0.6667, 0.3333, 0.4214], ["C", 0.8333, 0.6667, 0.4214], ["C", 0.8333, 0.1667, 0.4214], ["Si", 1.0, 0.5, 0.3799], ["Si", 0.1667, 0.8333, 0.3799], ["Si", 0.0, 0.0, 0.3799], ["Si", 0.1667, 0.3333, 0.3799], ["Si", 0.3333, 0.6667, 0.3799], ["Si", 0.3333, 0.1667, 0.3799], ["Si", 0.5, 0.5, 0.3799], ["Si", 0.6667, 0.8333, 0.3799], ["Si", 0.5, 1.0, 0.3799], ["Si", 0.6667, 0.3333, 0.3799], ["Si", 0.8333, 0.6667, 0.3799], ["Si", 0.8333, 0.1667, 0.3799], ["C", 0.1667, 0.6667, 0.366], ["C", 0.3333, 0.0, 0.366], ["C", 0.1667, 0.1667, 0.366], ["C", 0.3333, 0.5, 0.366], ["C", 0.5, 0.8333, 0.366], ["C", 0.5, 0.3333, 0.366], ["C", 0.6667, 0.6667, 0.366], ["C", 0.8333, 0.0, 0.366], ["C", 0.6667, 0.1667, 0.366], ["C", 0.8333, 0.5, 0.366], ["C", 0.0, 0.8333, 0.366], ["C", 0.0, 0.3333, 0.366], ["H", 0.1667, 0.6667, 0.3426], ["H", 0.3333, 0.0, 0.3426], ["H", 0.1667, 0.1667, 0.3426], ["H", 0.3333, 0.5, 0.3426], ["H", 0.5, 0.8333, 0.3426], ["H", 0.5, 0.3333, 0.3426], ["H", 0.6667, 0.6667, 0.3426], ["H", 0.8333, 0.0, 0.3426], ["H", 0.6667, 0.1667, 0.3426], ["H", 0.8333, 0.5, 0.3426], ["H", 0.0, 0.8333, 0.3426], ["H", 0.0, 0.3333, 0.3426], ["Si", 0.0074, 0.4998, 0.9966], ["Si", 0.1701, 0.8399, 0.0015], ["Si", 0.0047, 0.0047, 0.0015], ["Si", 0.1756, 0.3459, 0.0016], ["Si", 0.3395, 0.6743, 0.0021], ["Si", 0.3383, 0.1733, 0.0015], ["Si", 0.506, 0.5053, 0.9984], ["Si", 0.6665, 0.8413, 0.9977], ["Si", 0.5018, 0.0077, 0.0007], ["Si", 0.6694, 0.3366, 0.0001], ["Si", 0.8417, 0.6771, 0.9985], ["Si", 0.8406, 0.1676, 0.0011], ["C", 0.1678, 0.6688, 0.0126], ["C", 0.3358, 0.005, 0.015], ["C", 0.1711, 0.1751, 0.0133], ["C", 0.3403, 0.5073, 0.0152], ["C", 0.5039, 0.8417, 0.0137], ["C", 0.5053, 0.3395, 0.0143], ["C", 0.6723, 0.6746, 0.0115], ["C", 0.8349, 0.0003, 0.0141], ["C", 0.6733, 0.171, 0.0136], ["C", 0.8403, 0.5052, 0.0104], ["C", 0.004, 0.8387, 0.0151], ["C", 0.0048, 0.3378, 0.0136], ["Si", 0.166, 0.6662, 0.0549], ["Si", 0.3338, 0.0007, 0.0558], ["Si", 0.1676, 0.1684, 0.0554], ["Si", 0.3347, 0.5009, 0.0558], ["Si", 0.5011, 0.8349, 0.0553], ["Si", 0.501, 0.3348, 0.0553], ["Si", 0.6678, 0.6685, 0.0541], ["Si", 0.8327, 0.999, 0.0554], ["Si", 0.6677, 0.1672, 0.0552], ["Si", 0.8349, 0.5011, 0.0541], ["Si", 0.0, 0.834, 0.0558], ["Si", 0.0008, 0.3347, 0.0553], ["C", 0.1667, 0.5, 0.0689], ["C", 0.3333, 0.8333, 0.0689], ["C", 0.1667, 1.0, 0.0689], ["C", 0.3333, 0.3333, 0.0689], ["C", 0.5, 0.6667, 0.0689], ["C", 0.5, 0.1667, 0.0689], ["C", 0.6667, 0.5, 0.0689], ["C", 0.8333, 0.8333, 0.0689], ["C", 0.6667, 1.0, 0.0689], ["C", 0.8333, 0.3333, 0.0689], ["C", 0.0, 0.6667, 0.0689], ["C", 0.0, 0.1667, 0.0689], ["Si", 0.1667, 0.5, 0.1104], ["Si", 0.3333, 0.8333, 0.1104], ["Si", 0.1667, 1.0, 0.1104], ["Si", 0.3333, 0.3333, 0.1104], ["Si", 0.5, 0.6667, 0.1104], ["Si", 0.5, 0.1667, 0.1104], ["Si", 0.6667, 0.5, 0.1104], ["Si", 0.8333, 0.8333, 0.1104], ["Si", 0.6667, 1.0, 0.1104], ["Si", 0.8333, 0.3333, 0.1104], ["Si", 0.0, 0.6667, 0.1104], ["Si", 0.0, 0.1667, 0.1104], ["C", 0.1667, 0.6667, 0.1242], ["C", 0.3333, 0.0, 0.1242], ["C", 0.1667, 0.1667, 0.1242], ["C", 0.3333, 0.5, 0.1242], ["C", 0.5, 0.8333, 0.1242], ["C", 0.5, 0.3333, 0.1242], ["C", 0.6667, 0.6667, 0.1242], ["C", 0.8333, 0.0, 0.1242], ["C", 0.6667, 0.1667, 0.1242], ["C", 0.8333, 0.5, 0.1242], ["C", 0.0, 0.8333, 0.1242], ["C", 0.0, 0.3333, 0.1242], ["Si", 0.1667, 0.6667, 0.1656], ["Si", 0.3333, 0.0, 0.1656], ["Si", 0.1667, 0.1667, 0.1656], ["Si", 0.3333, 0.5, 0.1656], ["Si", 0.5, 0.8333, 0.1656], ["Si", 0.5, 0.3333, 0.1656], ["Si", 0.6667, 0.6667, 0.1656], ["Si", 0.8333, 0.0, 0.1656], ["Si", 0.6667, 0.1667, 0.1656], ["Si", 0.8333, 0.5, 0.1656], ["Si", 0.0, 0.8333, 0.1656], ["Si", 0.0, 0.3333, 0.1656], ["C", 1.0, 0.5, 0.1792], ["C", 0.1667, 0.8333, 0.1792], ["C", 0.0, 0.0, 0.1792], ["C", 0.1667, 0.3333, 0.1792], ["C", 0.3333, 0.6667, 0.1792], ["C", 0.3333, 0.1667, 0.1792], ["C", 0.5, 0.5, 0.1792], ["C", 0.6667, 0.8333, 0.1792], ["C", 0.5, 1.0, 0.1792], ["C", 0.6667, 0.3333, 0.1792], ["C", 0.8333, 0.6667, 0.1792], ["C", 0.8333, 0.1667, 0.1792], ["Si", 1.0, 0.5, 0.2207], ["Si", 0.1667, 0.8333, 0.2207], ["Si", 0.0, 0.0, 0.2207], ["Si", 0.1667, 0.3333, 0.2207], ["Si", 0.3333, 0.6667, 0.2207], ["Si", 0.3333, 0.1667, 0.2207], ["Si", 0.5, 0.5, 0.2207], ["Si", 0.6667, 0.8333, 0.2207], ["Si", 0.5, 1.0, 0.2207], ["Si", 0.6667, 0.3333, 0.2207], ["Si", 0.8333, 0.6667, 0.2207], ["Si", 0.8333, 0.1667, 0.2207], ["C", 0.1667, 0.6667, 0.2346], ["C", 0.3333, 0.0, 0.2346], ["C", 0.1667, 0.1667, 0.2346], ["C", 0.3333, 0.5, 0.2346], ["C", 0.5, 0.8333, 0.2346], ["C", 0.5, 0.3333, 0.2346], ["C", 0.6667, 0.6667, 0.2346], ["C", 0.8333, 0.0, 0.2346], ["C", 0.6667, 0.1667, 0.2346], ["C", 0.8333, 0.5, 0.2346], ["C", 0.0, 0.8333, 0.2346], ["C", 0.0, 0.3333, 0.2346], ["H", 0.1667, 0.6667, 0.258], ["H", 0.3333, 0.0, 0.258], ["H", 0.1667, 0.1667, 0.258], ["H", 0.3333, 0.5, 0.258], ["H", 0.5, 0.8333, 0.258], ["H", 0.5, 0.3333, 0.258], ["H", 0.6667, 0.6667, 0.258], ["H", 0.8333, 0.0, 0.258], ["H", 0.6667, 0.1667, 0.258], ["H", 0.8333, 0.5, 0.258], ["H", 0.0, 0.8333, 0.258], ["H", 0.0, 0.3333, 0.258], ["N", 0.7919, 0.6493, 0.6433], ["O", 0.1441, 0.8701, 0.7995], ["O", 0.1577, 0.849, 0.9658], ["O", 0.7203, 0.4226, 0.7464], ["O", 0.5168, 0.871, 0.6814], ["O", 0.6881, 0.1104, 0.8211], ["O", 0.5228, 0.7576, 0.9109], ["O", 0.8659, 0.1583, 0.9657], ["O", 0.4908, 0.1837, 0.9172], ["Si", 0.6539, 0.9048, 0.9266], ["Si", 0.0866, 0.4106, 0.9349], ["O", 0.0166, 0.0316, 0.6371], ["Zr", 0.9744, 0.2853, 0.758], ["O", 0.2892, 0.7598, 0.891], ["N", 0.0197, 0.485, 0.7348], ["Si", 0.9113, 0.464, 0.8823], ["O", 0.3525, 0.1729, 0.9656], ["Si", 0.6186, 0.5445, 0.8187], ["Si", 0.6221, 0.555, 0.6605], ["O", 0.4946, 0.0302, 0.965], ["N", 0.3774, 0.009, 0.6957], ["O", 0.5151, 0.6951, 0.7414], ["Si", 0.6448, 0.8401, 0.6729], ["Si", 0.4615, 0.5813, 0.7133], ["Si", 0.8816, 0.9487, 0.7892], ["O", 0.9735, 0.9177, 0.7649], ["N", 0.0373, 0.4995, 0.6373], ["N", 0.9055, 0.3522, 0.7959], ["O", 0.4608, 0.403, 0.8261], ["Si", 0.0641, 0.8303, 0.7669], ["O", 0.8663, 0.8068, 0.8755], ["Si", 0.8155, 0.147, 0.6954], ["N", 0.2312, 0.1286, 0.8255], ["O", 0.2083, 0.209, 0.6818], ["Si", 0.1171, 0.9538, 0.8271], ["O", 0.0563, 0.8693, 0.916], ["O", 0.1951, 0.3859, 0.9642], ["N", 0.2732, 0.5009, 0.7042], ["Si", 0.2679, 0.8629, 0.7135], ["N", 0.7588, 0.2911, 0.8861], ["O", 0.7168, 0.9513, 0.8596], ["N", 0.4548, 0.432, 0.7314], ["Si", 0.5083, 0.0195, 0.6748], ["O", 0.749, 0.5197, 0.8281], ["O", 0.0157, 0.4257, 0.9036], ["Si", 0.7867, 0.8383, 0.8486], ["N", 0.4939, 0.5077, 0.9617], ["O", 0.4931, 0.4994, 0.6362], ["N", 0.4303, 0.8309, 0.8384], ["Si", 0.8674, 0.2001, 0.8153], ["O", 0.6008, 0.4147, 0.6797], ["Si", 0.3232, 0.8748, 0.8632], ["O", 0.8266, 0.1567, 0.7312], ["O", 0.3471, 0.6684, 0.9663], ["Si", 0.8981, 0.549, 0.7405], ["O", 0.4262, 0.2729, 0.7716], ["Si", 0.3656, 0.6618, 0.8947], ["Zr", 0.9284, 0.5365, 0.811], ["Si", 0.1792, 0.663, 0.6501], ["O", 0.0221, 0.4782, 0.9599], ["N", 0.6167, 0.5666, 0.781], ["O", 0.038, 0.2375, 0.9244], ["O", 0.9406, 0.2162, 0.8481], ["Si", 0.0081, 0.3313, 0.6487], ["O", 0.9918, 0.5111, 0.8512], ["Si", 0.4569, 0.6854, 0.8339], ["O", 0.327, 0.679, 0.6363], ["O", 0.6522, 0.8644, 0.9619], ["N", 0.5916, 0.6636, 0.6858], ["N", 0.9959, 0.2798, 0.6848], ["Si", 0.1609, 0.3121, 0.6979], ["O", 0.2928, 0.1256, 0.6375], ["Si", 0.0212, 0.8527, 0.9503], ["O", 0.667, 0.839, 0.6376], ["Zr", 0.9533, 0.6988, 0.6766], ["O", 0.171, 0.8878, 0.7387], ["O", 0.7867, 0.9839, 0.6866], ["O", 0.4316, 0.6518, 0.7987], ["O", 0.6402, 0.0474, 0.9141], ["O", 0.8744, 0.7084, 0.9629], ["Si", 0.9364, 0.0836, 0.944], ["O", 0.7052, 0.8517, 0.7832], ["Si", 0.5911, 0.1535, 0.8951], ["O", 0.1542, 0.259, 0.7342], ["Si", 0.495, 0.1756, 0.9522], ["N", 0.4898, 0.0421, 0.8674], ["O", 0.6453, 0.3131, 0.9645], ["Si", 0.3309, 0.2731, 0.8074], ["N", 0.925, 0.9027, 0.8235], ["Si", 0.705, 0.344, 0.6713], ["O", 0.2529, 0.3405, 0.7844], ["O", 0.6744, 0.3252, 0.636], ["Si", 0.3615, 0.5327, 0.9534], ["Si", 0.5798, 0.4325, 0.756], ["O", 0.0794, 0.9197, 0.6785], ["O", 0.3666, 0.588, 0.8636], ["Si", 0.5878, 0.9894, 0.8445], ["Si", 0.3097, 0.3194, 0.7524], ["O", 0.9241, 0.6136, 0.8942], ["O", 0.8588, 0.2007, 0.6346], ["N", 0.1552, 0.6888, 0.6864], ["N", 0.6767, 0.1755, 0.6832], ["N", 0.1489, 0.8648, 0.8588], ["Zr", 0.8716, 0.1698, 0.8885], ["N", 0.8305, 0.9834, 0.9165], ["O", 0.862, 0.468, 0.6809], ["N", 0.9596, 0.6489, 0.772], ["O", 0.1451, 0.7864, 0.6356], ["N", 0.6251, 0.6914, 0.8376], ["Si", 0.5664, 0.6963, 0.7746], ["Si", 0.1524, 0.0679, 0.6598], ["O", 0.2753, 0.5245, 0.9205], ["O", 0.2935, 0.7403, 0.7315], ["O", 0.4943, 0.013, 0.6382], ["O", 0.1515, 0.3321, 0.6349], ["Si", 0.1758, 0.5891, 0.7149], ["Si", 0.0025, 0.7855, 0.8848], ["N", 0.9222, 0.1214, 0.7904], ["O", 0.8936, 0.6652, 0.7178], ["N", 0.0099, 0.0012, 0.9635]]}, "structure_after_r2scan": {"lattice_angstrom": [[9.228, 5.328, 0.0], [-9.228, 5.328, 0.0], [0.0, 0.0, 45.628]], "sites_fractional": [["Si", 0.0017, 0.497, 0.5995], ["Si", 0.1597, 0.8237, 0.5998], ["Si", 0.999, 0.0024, 0.6014], ["Si", 0.1638, 0.3307, 0.5989], ["Si", 0.3324, 0.6662, 0.5999], ["Si", 0.3228, 0.1552, 0.6019], ["Si", 0.495, 0.4949, 0.6003], ["Si", 0.6634, 0.831, 0.6017], ["Si", 0.4961, 0.9987, 0.6025], ["Si", 0.665, 0.3281, 0.6008], ["Si", 0.8212, 0.6596, 0.6047], ["Si", 0.8322, 0.1674, 0.5988], ["C", 0.1656, 0.6635, 0.5852], ["C", 0.3283, 0.9934, 0.5875], ["C", 0.165, 0.165, 0.5862], ["C", 0.3312, 0.4985, 0.5869], ["C", 0.499, 0.8334, 0.5878], ["C", 0.4946, 0.3259, 0.5883], ["C", 0.6622, 0.6637, 0.5875], ["C", 0.8305, 0.9976, 0.5877], ["C", 0.6626, 0.1621, 0.5868], ["C", 0.8319, 0.4989, 0.5884], ["C", 0.9931, 0.8292, 0.5893], ["C", 0.9984, 0.3313, 0.5847], ["Si", 0.1666, 0.6661, 0.5448], ["Si", 0.3326, 0.9988, 0.5459], ["Si", 0.1666, 0.1663, 0.5453], ["Si", 0.3331, 0.4999, 0.5454], ["Si", 0.5, 0.8337, 0.546], ["Si", 0.4985, 0.3313, 0.5462], ["Si", 0.6665, 0.6663, 0.546], ["Si", 0.8328, 0.9993, 0.5458], ["Si", 0.6655, 0.1655, 0.5456], ["Si", 0.8332, 0.5005, 0.5462], ["Si", 0.9979, 0.832, 0.5465], ["Si", 0.9997, 0.3332, 0.5445], ["C", 0.1667, 0.5, 0.5317], ["C", 0.3333, 0.8333, 0.5317], ["C", 0.1667, 1.0, 0.5317], ["C", 0.3333, 0.3333, 0.5317], ["C", 0.5, 0.6667, 0.5317], ["C", 0.5, 0.1667, 0.5317], ["C", 0.6667, 0.5, 0.5317], ["C", 0.8333, 0.8333, 0.5317], ["C", 0.6667, 1.0, 0.5317], ["C", 0.8333, 0.3333, 0.5317], ["C", 0.0, 0.6667, 0.5317], ["C", 0.0, 0.1667, 0.5317], ["Si", 0.1667, 0.5, 0.4902], ["Si", 0.3333, 0.8333, 0.4902], ["Si", 0.1667, 1.0, 0.4902], ["Si", 0.3333, 0.3333, 0.4902], ["Si", 0.5, 0.6667, 0.4902], ["Si", 0.5, 0.1667, 0.4902], ["Si", 0.6667, 0.5, 0.4902], ["Si", 0.8333, 0.8333, 0.4902], ["Si", 0.6667, 1.0, 0.4902], ["Si", 0.8333, 0.3333, 0.4902], ["Si", 0.0, 0.6667, 0.4902], ["Si", 0.0, 0.1667, 0.4902], ["C", 0.1667, 0.6667, 0.4764], ["C", 0.3333, 0.0, 0.4764], ["C", 0.1667, 0.1667, 0.4764], ["C", 0.3333, 0.5, 0.4764], ["C", 0.5, 0.8333, 0.4764], ["C", 0.5, 0.3333, 0.4764], ["C", 0.6667, 0.6667, 0.4764], ["C", 0.8333, 0.0, 0.4764], ["C", 0.6667, 0.1667, 0.4764], ["C", 0.8333, 0.5, 0.4764], ["C", 0.0, 0.8333, 0.4764], ["C", 0.0, 0.3333, 0.4764], ["Si", 0.1667, 0.6667, 0.435], ["Si", 0.3333, 0.0, 0.435], ["Si", 0.1667, 0.1667, 0.435], ["Si", 0.3333, 0.5, 0.435], ["Si", 0.5, 0.8333, 0.435], ["Si", 0.5, 0.3333, 0.435], ["Si", 0.6667, 0.6667, 0.435], ["Si", 0.8333, 0.0, 0.435], ["Si", 0.6667, 0.1667, 0.435], ["Si", 0.8333, 0.5, 0.435], ["Si", 0.0, 0.8333, 0.435], ["Si", 0.0, 0.3333, 0.435], ["C", 1.0, 0.5, 0.4214], ["C", 0.1667, 0.8333, 0.4214], ["C", 0.0, 0.0, 0.4214], ["C", 0.1667, 0.3333, 0.4214], ["C", 0.3333, 0.6667, 0.4214], ["C", 0.3333, 0.1667, 0.4214], ["C", 0.5, 0.5, 0.4214], ["C", 0.6667, 0.8333, 0.4214], ["C", 0.5, 1.0, 0.4214], ["C", 0.6667, 0.3333, 0.4214], ["C", 0.8333, 0.6667, 0.4214], ["C", 0.8333, 0.1667, 0.4214], ["Si", 1.0, 0.5, 0.3799], ["Si", 0.1667, 0.8333, 0.3799], ["Si", 0.0, 0.0, 0.3799], ["Si", 0.1667, 0.3333, 0.3799], ["Si", 0.3333, 0.6667, 0.3799], ["Si", 0.3333, 0.1667, 0.3799], ["Si", 0.5, 0.5, 0.3799], ["Si", 0.6667, 0.8333, 0.3799], ["Si", 0.5, 1.0, 0.3799], ["Si", 0.6667, 0.3333, 0.3799], ["Si", 0.8333, 0.6667, 0.3799], ["Si", 0.8333, 0.1667, 0.3799], ["C", 0.1667, 0.6667, 0.366], ["C", 0.3333, 0.0, 0.366], ["C", 0.1667, 0.1667, 0.366], ["C", 0.3333, 0.5, 0.366], ["C", 0.5, 0.8333, 0.366], ["C", 0.5, 0.3333, 0.366], ["C", 0.6667, 0.6667, 0.366], ["C", 0.8333, 0.0, 0.366], ["C", 0.6667, 0.1667, 0.366], ["C", 0.8333, 0.5, 0.366], ["C", 0.0, 0.8333, 0.366], ["C", 0.0, 0.3333, 0.366], ["H", 0.1667, 0.6667, 0.3426], ["H", 0.3333, 0.0, 0.3426], ["H", 0.1667, 0.1667, 0.3426], ["H", 0.3333, 0.5, 0.3426], ["H", 0.5, 0.8333, 0.3426], ["H", 0.5, 0.3333, 0.3426], ["H", 0.6667, 0.6667, 0.3426], ["H", 0.8333, 0.0, 0.3426], ["H", 0.6667, 0.1667, 0.3426], ["H", 0.8333, 0.5, 0.3426], ["H", 0.0, 0.8333, 0.3426], ["H", 0.0, 0.3333, 0.3426], ["Si", 0.0053, 0.4972, 0.9965], ["Si", 0.1685, 0.8373, 0.0011], ["Si", 0.0026, 0.0014, 0.0012], ["Si", 0.1725, 0.3421, 0.0016], ["Si", 0.3371, 0.6716, 0.0017], ["Si", 0.3367, 0.1706, 0.0011], ["Si", 0.5036, 0.5026, 0.9979], ["Si", 0.6643, 0.8383, 0.9976], ["Si", 0.5002, 0.0052, 0.0004], ["Si", 0.6671, 0.3338, 0.9996], ["Si", 0.8397, 0.6737, 0.9982], ["Si", 0.8389, 0.165, 0.0007], ["C", 0.1664, 0.6669, 0.0125], ["C", 0.3342, 0.0025, 0.0148], ["C", 0.1695, 0.1721, 0.0131], ["C", 0.3378, 0.5045, 0.015], ["C", 0.5019, 0.839, 0.0135], ["C", 0.5037, 0.3373, 0.0141], ["C", 0.6705, 0.6719, 0.0113], ["C", 0.8333, 0.9979, 0.0139], ["C", 0.6721, 0.1689, 0.0133], ["C", 0.8381, 0.5024, 0.0103], ["C", 0.0023, 0.8359, 0.0149], ["C", 0.0025, 0.3351, 0.0136], ["Si", 0.1657, 0.6659, 0.0547], ["Si", 0.3334, 0.0002, 0.0556], ["Si", 0.1674, 0.1679, 0.0553], ["Si", 0.3344, 0.5005, 0.0556], ["Si", 0.5007, 0.8346, 0.0551], ["Si", 0.5007, 0.3345, 0.0551], ["Si", 0.6675, 0.668, 0.054], ["Si", 0.8324, 0.9985, 0.0552], ["Si", 0.6676, 0.1668, 0.055], ["Si", 0.8345, 0.5004, 0.054], ["Si", 0.9998, 0.8336, 0.0556], ["Si", 0.0004, 0.3341, 0.0552], ["C", 0.1667, 0.5, 0.0689], ["C", 0.3333, 0.8333, 0.0689], ["C", 0.1667, 1.0, 0.0689], ["C", 0.3333, 0.3333, 0.0689], ["C", 0.5, 0.6667, 0.0689], ["C", 0.5, 0.1667, 0.0689], ["C", 0.6667, 0.5, 0.0689], ["C", 0.8333, 0.8333, 0.0689], ["C", 0.6667, 1.0, 0.0689], ["C", 0.8333, 0.3333, 0.0689], ["C", 0.0, 0.6667, 0.0689], ["C", 0.0, 0.1667, 0.0689], ["Si", 0.1667, 0.5, 0.1104], ["Si", 0.3333, 0.8333, 0.1104], ["Si", 0.1667, 1.0, 0.1104], ["Si", 0.3333, 0.3333, 0.1104], ["Si", 0.5, 0.6667, 0.1104], ["Si", 0.5, 0.1667, 0.1104], ["Si", 0.6667, 0.5, 0.1104], ["Si", 0.8333, 0.8333, 0.1104], ["Si", 0.6667, 1.0, 0.1104], ["Si", 0.8333, 0.3333, 0.1104], ["Si", 0.0, 0.6667, 0.1104], ["Si", 0.0, 0.1667, 0.1104], ["C", 0.1667, 0.6667, 0.1242], ["C", 0.3333, 0.0, 0.1242], ["C", 0.1667, 0.1667, 0.1242], ["C", 0.3333, 0.5, 0.1242], ["C", 0.5, 0.8333, 0.1242], ["C", 0.5, 0.3333, 0.1242], ["C", 0.6667, 0.6667, 0.1242], ["C", 0.8333, 0.0, 0.1242], ["C", 0.6667, 0.1667, 0.1242], ["C", 0.8333, 0.5, 0.1242], ["C", 0.0, 0.8333, 0.1242], ["C", 0.0, 0.3333, 0.1242], ["Si", 0.1667, 0.6667, 0.1656], ["Si", 0.3333, 0.0, 0.1656], ["Si", 0.1667, 0.1667, 0.1656], ["Si", 0.3333, 0.5, 0.1656], ["Si", 0.5, 0.8333, 0.1656], ["Si", 0.5, 0.3333, 0.1656], ["Si", 0.6667, 0.6667, 0.1656], ["Si", 0.8333, 0.0, 0.1656], ["Si", 0.6667, 0.1667, 0.1656], ["Si", 0.8333, 0.5, 0.1656], ["Si", 0.0, 0.8333, 0.1656], ["Si", 0.0, 0.3333, 0.1656], ["C", 1.0, 0.5, 0.1792], ["C", 0.1667, 0.8333, 0.1792], ["C", 0.0, 0.0, 0.1792], ["C", 0.1667, 0.3333, 0.1792], ["C", 0.3333, 0.6667, 0.1792], ["C", 0.3333, 0.1667, 0.1792], ["C", 0.5, 0.5, 0.1792], ["C", 0.6667, 0.8333, 0.1792], ["C", 0.5, 1.0, 0.1792], ["C", 0.6667, 0.3333, 0.1792], ["C", 0.8333, 0.6667, 0.1792], ["C", 0.8333, 0.1667, 0.1792], ["Si", 1.0, 0.5, 0.2207], ["Si", 0.1667, 0.8333, 0.2207], ["Si", 0.0, 0.0, 0.2207], ["Si", 0.1667, 0.3333, 0.2207], ["Si", 0.3333, 0.6667, 0.2207], ["Si", 0.3333, 0.1667, 0.2207], ["Si", 0.5, 0.5, 0.2207], ["Si", 0.6667, 0.8333, 0.2207], ["Si", 0.5, 1.0, 0.2207], ["Si", 0.6667, 0.3333, 0.2207], ["Si", 0.8333, 0.6667, 0.2207], ["Si", 0.8333, 0.1667, 0.2207], ["C", 0.1667, 0.6667, 0.2346], ["C", 0.3333, 0.0, 0.2346], ["C", 0.1667, 0.1667, 0.2346], ["C", 0.3333, 0.5, 0.2346], ["C", 0.5, 0.8333, 0.2346], ["C", 0.5, 0.3333, 0.2346], ["C", 0.6667, 0.6667, 0.2346], ["C", 0.8333, 0.0, 0.2346], ["C", 0.6667, 0.1667, 0.2346], ["C", 0.8333, 0.5, 0.2346], ["C", 0.0, 0.8333, 0.2346], ["C", 0.0, 0.3333, 0.2346], ["H", 0.1667, 0.6667, 0.258], ["H", 0.3333, 0.0, 0.258], ["H", 0.1667, 0.1667, 0.258], ["H", 0.3333, 0.5, 0.258], ["H", 0.5, 0.8333, 0.258], ["H", 0.5, 0.3333, 0.258], ["H", 0.6667, 0.6667, 0.258], ["H", 0.8333, 0.0, 0.258], ["H", 0.6667, 0.1667, 0.258], ["H", 0.8333, 0.5, 0.258], ["H", 0.0, 0.8333, 0.258], ["H", 0.0, 0.3333, 0.258], ["N", 0.789, 0.6428, 0.643], ["O", 0.1326, 0.8536, 0.7993], ["O", 0.1554, 0.8445, 0.9655], ["O", 0.7103, 0.4063, 0.7464], ["O", 0.511, 0.8618, 0.681], ["O", 0.679, 0.0963, 0.8207], ["O", 0.5171, 0.7503, 0.9108], ["O", 0.8657, 0.155, 0.9653], ["O", 0.4864, 0.1762, 0.9168], ["Si", 0.6495, 0.8979, 0.9264], ["Si", 0.0794, 0.4018, 0.9351], ["O", 0.0131, 0.0257, 0.6368], ["Zr", 0.9683, 0.2725, 0.7579], ["O", 0.2808, 0.7484, 0.8908], ["N", 0.012, 0.4722, 0.7345], ["Si", 0.9028, 0.4536, 0.8819], ["O", 0.3503, 0.1693, 0.9652], ["Si", 0.6092, 0.5293, 0.8185], ["Si", 0.6187, 0.5483, 0.6603], ["O", 0.4928, 0.0268, 0.9647], ["N", 0.369, 0.9966, 0.6952], ["O", 0.5067, 0.6816, 0.7413], ["Si", 0.6394, 0.8315, 0.6727], ["Si", 0.4552, 0.5704, 0.7131], ["Si", 0.8714, 0.9345, 0.7889], ["O", 0.9636, 0.903, 0.7647], ["N", 0.0354, 0.4956, 0.6372], ["N", 0.8991, 0.3402, 0.7959], ["O", 0.4504, 0.3886, 0.8256], ["Si", 0.0538, 0.8153, 0.7666], ["O", 0.8579, 0.7953, 0.8753], ["Si", 0.8091, 0.1379, 0.6952], ["N", 0.2206, 0.1135, 0.8243], ["O", 0.2015, 0.1988, 0.6816], ["Si", 0.1059, 0.9394, 0.8265], ["O", 0.0497, 0.8587, 0.9156], ["O", 0.19, 0.3797, 0.9641], ["N", 0.2666, 0.4903, 0.7038], ["Si", 0.2604, 0.8506, 0.7132], ["N", 0.7505, 0.2802, 0.8846], ["O", 0.7062, 0.9363, 0.8591], ["N", 0.4472, 0.4192, 0.7309], ["Si", 0.5019, 0.01, 0.6746], ["O", 0.7383, 0.5012, 0.8274], ["O", 0.0035, 0.4128, 0.9041], ["Si", 0.7769, 0.8251, 0.8484], ["N", 0.4893, 0.5033, 0.9612], ["O", 0.4907, 0.4935, 0.6359], ["N", 0.4206, 0.817, 0.8381], ["Si", 0.858, 0.1867, 0.815], ["O", 0.5975, 0.4082, 0.6794], ["Si", 0.3145, 0.863, 0.863], ["O", 0.8202, 0.1461, 0.7309], ["O", 0.3429, 0.663, 0.9659], ["Si", 0.8887, 0.5339, 0.7403], ["O", 0.4158, 0.2599, 0.7713], ["Si", 0.3597, 0.6532, 0.8946], ["Zr", 0.9226, 0.5252, 0.8109], ["Si", 0.1759, 0.6585, 0.6501], ["O", 0.0182, 0.4733, 0.9599], ["N", 0.607, 0.5523, 0.7807], ["O", 0.035, 0.2301, 0.9241], ["O", 0.9318, 0.202, 0.8479], ["Si", 0.0043, 0.3266, 0.6486], ["O", 0.9874, 0.5003, 0.8513], ["Si", 0.4486, 0.6716, 0.8339], ["O", 0.3237, 0.6754, 0.6362], ["O", 0.6494, 0.8608, 0.9617], ["N", 0.5861, 0.6552, 0.6855], ["N", 0.9896, 0.2699, 0.6844], ["Si", 0.1539, 0.3018, 0.6976], ["O", 0.288, 0.1184, 0.6371], ["Si", 0.018, 0.8463, 0.95], ["O", 0.6625, 0.8312, 0.6374], ["Zr", 0.946, 0.6883, 0.6769], ["O", 0.1607, 0.8725, 0.7384], ["O", 0.7815, 0.9755, 0.6862], ["O", 0.4216, 0.6366, 0.7986], ["O", 0.6356, 0.0397, 0.9133], ["O", 0.8718, 0.7022, 0.9626], ["Si", 0.9326, 0.0769, 0.9437], ["O", 0.6952, 0.8376, 0.783], ["Si", 0.5835, 0.1435, 0.8943], ["O", 0.1465, 0.2469, 0.7337], ["Si", 0.4924, 0.1715, 0.9518], ["N", 0.481, 0.0297, 0.867], ["O", 0.642, 0.3097, 0.964], ["Si", 0.3211, 0.2594, 0.8068], ["N", 0.9145, 0.8887, 0.8231], ["Si", 0.6998, 0.3352, 0.671], ["O", 0.2424, 0.3266, 0.7839], ["O", 0.669, 0.319, 0.6358], ["Si", 0.3557, 0.5265, 0.9532], ["Si", 0.5712, 0.4188, 0.7557], ["O", 0.0732, 0.909, 0.6779], ["O", 0.3598, 0.5764, 0.864], ["Si", 0.5787, 0.9757, 0.8441], ["Si", 0.3016, 0.3077, 0.7519], ["O", 0.9144, 0.6022, 0.8938], ["O", 0.8557, 0.1976, 0.6342], ["N", 0.1512, 0.6816, 0.6866], ["N", 0.671, 0.1666, 0.6828], ["N", 0.1396, 0.852, 0.8584], ["Zr", 0.8661, 0.1628, 0.8883], ["N", 0.8257, 0.9771, 0.9162], ["O", 0.8577, 0.4577, 0.6803], ["N", 0.9496, 0.6338, 0.7717], ["O", 0.1422, 0.7814, 0.6355], ["N", 0.6164, 0.677, 0.8371], ["Si", 0.5569, 0.6821, 0.7747], ["Si", 0.1476, 0.0588, 0.6595], ["O", 0.2681, 0.5169, 0.9204], ["O", 0.2878, 0.7295, 0.7315], ["O", 0.4906, 0.0064, 0.638], ["O", 0.1473, 0.3272, 0.6348], ["Si", 0.1694, 0.5784, 0.7152], ["Si", 0.9941, 0.7741, 0.8845], ["N", 0.9114, 0.1076, 0.7898], ["O", 0.8819, 0.6498, 0.7178], ["N", 0.0059, 0.9942, 0.963]]}, "definitions": "The barrier for holes is the channel's valence edge less the insulator's, and that for electrons is the insulator's conduction edge less the channel's. By our own rule, the glass's valence edge passes over one filled level for every 20 anions, which in oxides usually puts it 0.2 to 0.7 eV under the highest, and with nitrogen can put it further. Its conduction edge passes over up to as many empty levels that are spread over fewer than ten atoms.", "run_times": ["r²SCAN and HSE06 on the channel's crystal (8 atoms): 8 s on 16 vCPUs (Intel Xeon).", "melt, quench and vibrations of the glass with PET-MAD, 6 runs (115 atoms): 2,120 to 2,953 s each on 4 vCPUs (AMD EPYC).", "r²SCAN relaxation of the glass in the DFT code, 5 runs (115 atoms): 186 to 619 s each on 16 vCPUs (Intel Xeon).", "levels of the glass in the DFT code, once with HSE06 and twice with dielectric-dependent PBE0, 5 runs (115 atoms): 243 to 343 s each on 16 vCPUs (Intel Xeon).", "r²SCAN relaxation of the glass in the DFT code, with no result: 742 s on 16 vCPUs (Intel Xeon).", "melt and quench of the insulator on the channel with PET-MAD, 10 runs (288 atoms): 856 to 1,780 s each on 16 vCPUs (AMD EPYC, Intel Xeon).", "r²SCAN relaxation of the stack in the DFT code, 10 runs (384 atoms): 138 to 563 s each on 16 vCPUs (AMD EPYC, Intel Xeon)."]}